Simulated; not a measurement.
{"formula": "Cr3SeI6Br", "space_group": "P3m1", "property": "band gap", "method": {"name": "HSE06, without phonons or spin–orbit coupling, but for the values that name the coupling", "program": "dft", "known_error": "In our tests on 44 magnetic insulators of 3d metals, HSE06 missed the measured gap, mostly an edge of absorption, by 0.7 eV on average, and was usually too wide."}, "notes": ["The least direct gap is taken within one spin.", "That is with the moments along c, and is only an estimate, since a magnet's band edges may be other states in the two methods.", "The remaining notes are on the crystal's structure and ground state.", "r²SCAN+U+rVV10 can choose the wrong magnetic order, or give one to a crystal that really has none."], "caution": "The crystal's structure or ground state is in some doubt; see the notes after the results.", "values": {"band_gap_eV": 1.41, "gap_type": "indirect", "valence_top_at": "Γ", "conduction_bottom_at": "L", "least_direct_gap_eV": 1.65, "least_direct_gap_at": "L", "band_gap_with_spin_orbit_eV": 1.14, "sizes_of_the_largest_moments_within_atomic_spheres_μB": {"Cr": 3.11, "Se": 0.28, "I": 0.1}}, "structure": {"cell": {"a": 7.745, "c": 6.482}, "sites": [["Cr", "3d", 0.1627, 0.8373, 0], ["Se", "1a", 0, 0, 0.1936], ["I", "3d", 0.4986, 0.5014, 0.2432], ["I", "3d", 0.8353, 0.1647, 0.7496], ["Br", "1b", "1/3", "2/3", 0.7872]], "relaxed_in": "r²SCAN+U+rVV10 (U = 1 eV on Cr)", "starting_structure": "a calculated one, made by putting other elements into a structure from the Materials Project or the Crystallography Open Database and relaxing it with the learned potential PET-OMat"}, "ground_state": {"method": "r²SCAN+U+rVV10", "program": "dft", "energy_above_hull_meV_per_atom": 34, "band_gap_eV": 0.81, "band_gap_with_spin_orbit_eV": 0.54, "magnetic_order": "ferromagnetic", "kind_of_order_is_decided_in_this_method": false}, "notes_on_the_results": {"notes": ["Both edges belong to the majority spin.", "The gap with spin–orbit coupling is HSE06's, less the 0.27 eV that the coupling takes from the gap in r²SCAN+U+rVV10 on this structure.", "The remaining notes are on the crystal's structure and ground state.", "The magnetic order is undecided, since the lowest states are too close to rank with confidence.", "The gap depends on the order: in r²SCAN+U+rVV10 and on the same k-points, another state, with opposed spins and no net moment, has a gap that is 0.19 eV wider."]}, "run_times": {"this_property": ["HSE06 single point with band energies (11 atoms, 36 k-points, bands at 2 k-points, spin-polarised): 96 s on 16 vCPUs (Intel Xeon)."]}}